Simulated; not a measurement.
{"title": "A matched pair for the selective deposition of HfO₂: HfCp(NMe₂)₃, with no inhibitor, on Cu(111) and on chlorinated Si₃N₄", "precursor": "HfCp(NMe₂)₃ [(cyclopentadienyl)tris(dimethylamido)hafnium]", "series": ["Selective deposition: each precursor, with no inhibitor, on two surfaces. The first is bare Cu(111), and the second is β-Si₃N₄(0001) with 6.0 Cl and 6.0 NH per nm²", "Selective deposition: HfCp(NMe₂)₃ [(cyclopentadienyl)tris(dimethylamido)hafnium], with no inhibitor, on two surfaces. The first is bare Cu(111), and the second is each member in turn"], "method": "Plane-wave PAW DFT, on periodic slabs. Learned potentials quenched any glass and proposed the poses and paths, and r²SCAN+rVV10 refined the lowest, so it gives the structures, bond lengths and charges. The other functionals' energies are single points on those structures, with hybrids only where the slab has a gap. A lower pose or path may exist, and only a few sorts of first reaction were searched.", "known_errors": "Such calculations failed our test of whether they predict a measured selectivity. A kinetic rule, which we fixed beforehand, turned their energies into a call of growth on one surface, on the other, or with no selectivity. It was right for 22 of 50 published cases (44%), where always saying “no selectivity” is right for 25. Of the 25 selective cases it got 6 and had 3 backwards, and it called 9 of the other 25 selective. Where all the functionals agreed it was right for 19 of 38. On 24 further cases it got 11, as does that same guess. This tests the slabs, the energies and that rule together, and says nothing of any one energy's accuracy. The simpler comparisons of rates that are given here weren't tested themselves, and neither they nor the methods' agreement should be read as a forecast of whether or where a film grows. Each surface is one small, ideal patch, which is taken to stay as it is. A rate is that of the most reactive site that was found, however scarce, so a face with few such sites can seem as reactive as one with many. Steps, grain boundaries, dirt, later reactions, the precursor's decomposition in the gas and the growth of nuclei are left out, so a ratio of first steps' rates isn't a film's selectivity. This method's transition states missed our check against measurements: r²SCAN+rVV10 put 18 of 19, mostly of small molecules on silicon and metals, lower against the gas than experiments do, and was off by 0.38 eV on average (76% of their mean size, or 3.7 decades in a rate at 250 °C), and rev-vdW-DF2 by 0.30 eV (59%). A second check judged r²SCAN+rVV10's mean errors by pass marks that we fixed beforehand. Its measurements are mostly of small molecules, and its desorptions mostly of weakly bound ones, near 200 K. The 55 free-energy barriers to desorption from metals were 22% off, mostly too high, which passes, but is no better than guessing one value for all (rev-vdW-DF2 was 30% off, mostly too low, and misses). Without Au and Ag r²SCAN+rVV10's error is 32%, which would miss. The 31 on bare oxides and graphite were 18% off, which passes (rev-vdW-DF2 was 29% off, and misses). The 20 prefactors of desorption were 1.5 decades off, mostly too high, which only just passes, but is no better than guessing one value for all. The 16 free-energy barriers to a first reaction on metals were 26% off, mostly too low, which misses (rev-vdW-DF2 was 26% off, mostly too low, and misses). The 14 free-energy barriers to a layer's decomposition on metals were 51% off, mostly too high, which misses, and is no better than guessing one value for all (rev-vdW-DF2 was 50% off, and misses). The worst was four times too high, in a perfect layer that left its fragments no free site, and 3 more layers gave no value. The 10 chances that a precursor reacts at a collision were 4.2 decades off, too high in 8, which misses, and is no better than guessing one value for all (rev-vdW-DF2 was 4.0 decades off, too high in 8, and misses). About half of those references are our estimates from the dose that saturates a face, whereas the calculation is for its best site. The 12 chances that H₂ or CH₄ reacts at a collision with a metal were 1.6 decades off, too high in 12, which passes (rev-vdW-DF2 was 1.0 decades off, too high in 10, and passes). The 43 full layers' densities were 27% off, which misses. On metals the outcome was right for 42 of 43 molecules that react on heating, and 18 of 27 that leave whole, which misses. Another 5 of its slowest cases hadn't ended. No rate was checked for a precursor of Mo, Ru or Hf, on a native oxide, or for any precursor on a layer.", "definitions": "Energies are electronic ones, in eV, with no zero-point term. A binding energy, a top and a reaction energy count from the surface and the molecule apart, and are negative where they lie lower. A reaction's top is its highest saddle, or what stands in for one, and its products may lie higher still. Its barrier is that top above the whole molecule's bound state, as it's given. No barrier was searched between that state and the gas or a path's start, so the desorption barrier is taken as the binding's size. A reaction's values are those of the site where its path was followed, and its product may lie lower at another. A table of the fastest reaction's rates takes each method's own fastest at each temperature. A star marks what is bound to the surface, and ·H a molecule or ligand that has taken up a hydrogen.", "rates": {"about": "Rates are by transition-state theory, from each named method's energies on r²SCAN+rVV10's structures, with a value for each temperature. The spread is the range of the methods' logarithms. rev-vdW-DF2 and optB88-vdW are close kin, so their agreement shows little. Gases are ideal, with their translation, rigid rotation, symmetry number and spin. Calculated vibrations are r²SCAN+rVV10's harmonic ones, of the whole molecule and of the surface's light atoms that it engages. A small imaginary one counts as real, and any under 50 cm⁻¹ is raised to that. Estimated vibrations come from a rule of ours, which turns a gas's rigid motions into soft vibrations and is fitted to calculated ones, so their prefactors are only typical ones. On 919 calculated states, most of them outside that fit, it misses the free energy's thermal part by 12% on average (about 13-fold in a rate at 280 °C), and by far more with bulky ligands, so it's shifted to match a like calculated state where there is one. Every site is taken to cover 0.2 nm², to match the calculated one, to ignore its neighbours and to trap each molecule that strikes it while it's empty. Desorption follows from that by detailed balance. “At once” marks a constant over kT/h, about 10¹³ s⁻¹, where this theory fails and no spread is given. A reaction's rate is how fast an unreacted site is converted for good, if that were its only reaction. A product can fall back until its by-product leaves, or until a further step uses it up, which is assumed to take a second. Only the time that a site spends unreacted is counted, so a rate can exceed that step's. An H atom that splits off an arriving molecule on a metal is assumed not to return. The rate includes the wait for a molecule, so it can't exceed the collisions, and methods that all reach that limit may still differ on the barrier. Tunnelling, other conformers and a weakly bound molecule's free gliding are left out, so the spread isn't the whole error. These are single steps on an ideal face, and not rates of growth.", "celsius": [150, 250, 350], "pressures_Pa": {"precursor": 10}}, "surfaces": {"Cu(111)": {"is": "bare Cu(111)", "work_function_eV": {"r²SCAN+rVV10": 4.93}}, "chlorinated Si₃N₄": {"is": "β-Si₃N₄(0001) with 6.0 Cl and 6.0 NH per nm²", "note": "The crystal's own narrow channels run straight through the slab, to its held back. Its lowest empty level lies at its back.", "slab's_band_edges_from_the_vacuum_eV": {"r²SCAN+rVV10": {"highest_filled": -6.46, "lowest_empty": -1.82}, "HSE06-D3(BJ)": {"highest_filled": -7.08, "lowest_empty": -2.04}}}}, "precursor_on_the_clean_surfaces": {"Cu(111)": {"cell": "0.88 nm², 64 atoms before the gas, 4×4 k-points and 510 eV", "doubts": ["Some of these results are doubtful; see the notes after them."], "whole_molecule": {"held_by": "3 bonds between its N and the face's Cu and 3 bonds between its Hf and the face's Cu", "shortest_distances_Å": {"its N to the face's Cu": 2.24, "its Hf to the face's Cu": 3.09}, "its_most_stretched_bond": "Hf–N, by 4%", "bader_charge_of_the_bound_molecule_e": 0.0, "binding_energy_eV": {"r²SCAN+rVV10": -1.37, "rev-vdW-DF2": -0.8, "optB88-vdW": -1.01, "spread": "0.57 eV (42%)"}, "vibrations": "calculated", "desorption": {"log10_prefactor_per_second_at_250_C": 21.4, "log10_rate_constant_per_second": {"r²SCAN+rVV10": [5.9, 8.9, 10.8], "rev-vdW-DF2": [12.6, "at once", "at once"], "optB88-vdW": [10.1, 12.3, "at once"], "spread": [6.7, null, null]}}}, "fastest_reaction_by_r²SCAN+rVV10_at_250_C": {"equation": "HfCp(NMe₂)₃ → C₁₁H₂₂HfN₃* + H*, by C–H scission", "doubts": ["Some of these results are doubtful; see the notes after them."], "sort": "scission of one of its C–H bonds", "lengths_at_its_top_Å": {"C–H, parting": 1.83}, "bader_charge_of_the_gas's_atoms_at_its_end_e": 0.03, "barrier_eV": {"r²SCAN+rVV10": 0.72, "rev-vdW-DF2": 0.46, "optB88-vdW": 0.47, "spread": "0.26 eV (36%)"}, "reaction_energy_eV": {"r²SCAN+rVV10": -0.87, "rev-vdW-DF2": -0.5, "optB88-vdW": -0.7, "spread": "0.37 eV (43%)"}, "vibrations": "calculated", "log10_prefactor_per_second_at_250_C": 15.0, "notes_on_the_results": {"doubts": ["By r²SCAN+rVV10 at 250 °C its H could return within a second, so its rate holds only if that H is carried off."]}}, "log10_rate_of_the_fastest_reaction_per_site_per_second": {"r²SCAN+rVV10": [4.1, 3.9, 3.3], "rev-vdW-DF2": [2.5, 1.6, 0.9], "optB88-vdW": [4.0, 3.3, 2.5], "spread": [1.6, 2.3, 2.4]}, "other_reactions": [{"equation": "HfCp(NMe₂)₃ → Hf(C₅H₅)(NMe₂)₂* + NMe₂*", "doubts": ["Some of these results are doubtful; see the notes after them."], "r²SCAN+rVV10": {"reaction_energy_eV": -1.3}, "notes_on_the_results": {"doubts": ["At 250 °C its product mostly falls back.", "On its path the molecule comes near its periodic image, so the values include that contact."]}}, {"equation": "HfCp(NMe₂)₃ → Hf(NMe₂)₃* + C₅H₅*", "doubts": ["Some of these results are doubtful; see the notes after them."], "r²SCAN+rVV10": {"reaction_energy_eV": -1.75}, "notes_on_the_results": {"doubts": ["Another proposed path, which might be lower, came to nothing in DFT.", "On its path the molecule comes near its periodic image, so the values include that contact.", "Its reaction energy is that of a lower form of the product, to which no way was calculated."]}}], "notes_on_the_results": {"doubts": ["The bound molecule comes within 2.3 Å of its periodic image, so its energy includes that contact."]}}, "chlorinated Si₃N₄": {"cell": "1.50 nm², 141 atoms before the gas, 1×1 k-points and 510 eV", "whole_molecule": {"held_by": "no bond or hydrogen bond, going by distances", "shortest_distances_Å": {"its H to the face's Cl": 2.8}, "bader_charge_of_the_bound_molecule_e": 0.01, "binding_energy_eV": {"r²SCAN+rVV10": -0.63, "rev-vdW-DF2": -0.54, "optB88-vdW": -0.8, "HSE06-D3(BJ)": -0.7, "ωB97M-V": -0.73, "spread": "0.26 eV (41%)"}, "vibrations": "calculated", "desorption": {"log10_rate_constant_per_second": {"r²SCAN+rVV10": [12.7, "at once", "at once"], "rev-vdW-DF2": ["at once", "at once", "at once"], "optB88-vdW": [10.6, 12.2, "at once"], "HSE06-D3(BJ)": [11.7, "at once", "at once"], "ωB97M-V": [11.4, 12.8, "at once"]}}}, "fastest_reaction_by_r²SCAN+rVV10_at_250_C": {"equation": "Cl* + HfCp(NMe₂)₃ → NMe₂* + Hf(C₅H₅)Cl(NMe₂)₂", "sort": "a swap of its NMe₂ for the face's Cl", "lengths_at_its_top_Å": {"Cl–Si, parting": 2.31, "N–Si, forming": 2.3}, "barrier_eV": {"r²SCAN+rVV10": 2.7, "rev-vdW-DF2": 2.68, "optB88-vdW": 2.69, "HSE06-D3(BJ)": 2.73, "ωB97M-V": 2.6, "spread": "0.13 eV (5%)"}, "reaction_energy_with_the_by_product_in_the_gas_eV": {"r²SCAN+rVV10": -0.84, "rev-vdW-DF2": -0.73, "optB88-vdW": -0.77, "HSE06-D3(BJ)": -0.82, "ωB97M-V": -0.92, "spread": "0.19 eV (23%)"}, "desorption_barrier_of_the_by_product_eV": {"r²SCAN+rVV10": 0.46, "rev-vdW-DF2": 0.41, "optB88-vdW": 0.61, "HSE06-D3(BJ)": 0.54, "ωB97M-V": 0.54, "spread": "0.20 eV (43%)"}, "vibrations": "calculated", "log10_prefactor_per_second_at_250_C": 8.5}, "log10_rate_of_the_fastest_reaction_per_site_per_second": {"rev-vdW-DF2": [-33.7, -28.5, -24.9], "optB88-vdW": [-30.7, -26.0, -22.9], "HSE06-D3(BJ)": [-32.3, -27.4, -24.0], "ωB97M-V": [-30.4, -25.8, -22.7]}}}, "comparison": {"about": "These are calculated steps on ideal slabs, and no forecast of whether or where a film grows, even where the methods agree. A rule that we built on such steps called 22 of 50 published cases of selective deposition rightly (44%), where always saying “no selectivity” gets 25. What follows comes from the same states as the rates above. The precursor's uptake is how often an empty site gains it for at least a second. Where the bound molecule stays that long, every collision is assumed to count, less any that a calculated saddle before that state turns back. Otherwise it's the collisions times the chance of its likeliest reaction that leaves its central atom there. It has a range where a product can fall back or carry that atom off, or where the whole molecule, if it ignored its neighbours, would fill most sites but leaves within a second, as the further step that uses that state up takes a second or no time. Where r²SCAN+rVV10 has a by-product leave within that second, its calculated exit is the further step, and gives no range.", "log10_of_the_precursor's_uptake_on_Cu(111)_over_that_on_chlorinated Si₃N₄": {"r²SCAN+rVV10": ["36.9 to 44.3", "31.7 to 37.6", "27.6 to 32.6"], "rev-vdW-DF2": ["36.3 to 43.4", "30.1 to 35.9", "25.9 to 30.7"], "optB88-vdW": ["34.7 to 41.9", "29.4 to 35.2", "25.3 to 30.2"], "spread": [2.4, 2.4, 2.4]}, "at_250_C": "By r²SCAN+rVV10, on Cu(111) the precursor is taken up by reacting (HfCp(NMe₂)₃ → C₁₁H₂₂HfN₃* + H*, by C–H scission), at about 10^4 s⁻¹. On Cu(111) that holds only if the H that it loses doesn't return, which is unlikely unless it reacts further, as the step is uphill in free energy even with that H gone as H₂. On chlorinated Si₃N₄ the precursor is taken up by reacting (N–H* + HfCp(NMe₂)₃ → N–Hf(C₅H₅)(NMe₂)₂* + HNMe₂), at under 10^-10 s⁻¹. On chlorinated Si₃N₄ part of that reaction's way has no calculated top, so the rate may be too high. Its calculated uptake is at least tenfold faster on Cu(111) by all 3 methods."}, "run_times": {"about": "Measured hours of all the calculations that this pair draws on, most of which other records share. A card is a GPU.", "programs": ["dft", "dft", "PET-MAD-S 1.6.0", "dft-python", "simple-dftd3 1.7"], "r²SCAN+rVV10": {"core_hours": 1097.16}, "rev-vdW-DF2": {"core_hours": 48.01}, "optB88-vdW": {"core_hours": 45.2}, "HSE06-D3(BJ)": {"core_hours": 21.41}, "ωB97M-V": {"core_hours": 74.49, "card_hours": 0.01}, "searches, and other runs": {"core_hours": 412.49, "card_hours": 0.12}}}